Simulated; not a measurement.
{"formula": "ScAg2", "space_group": "I4/mmm", "property": "a structure, formation energy and energy above competing phases from up to four learned potentials", "method": {"name": "a look by learned potentials, starting from the crystal as relaxed in r²SCAN", "program": "UPET 0.3.1; MACE 0.3.16; ASE 3.30", "run_in": "the learned potential PET-MAD", "as_run": ["Learned potentials relaxed the crystal again, with its symmetry kept, so the structure and all values here come from their relaxations and not from DFT's. They give no moments and no gap. This is PET-MAD's structure."], "in_general": "Up to four learned potentials, and not DFT, relax the crystal, its elements and its likeliest competing phases: PET-MAD 1.6 and PET-OMATPES, which learned r²SCAN, and PET-OMat and MACE-MPA-0, which learned PBE. The first that suits it gives the values. None has dispersion or tells magnetic orders apart. For nine in ten dense, nonmagnetic crystals, volume was within 1% of r²SCAN's, and energy above competing phases within 25 meV per atom. ASE relaxes each structure, and our own scripts compare their energies. A gas is taken as a solid, with a fixed correction to r²SCAN's gas in the potentials that learned that functional."}, "notes": ["potential | learned from | space group | volume (Å³ per atom) | formation energy (eV per atom) | height above the lowest mixture (meV per atom)", "Fixed settings of the potentials' relaxations of a crystal and its competing phases, unless a run says otherwise: BFGS moves the atoms and the cell together, in steps of up to 0.15 Å, until the forces are under 0.003 eV/Å or ten energies in a row lie within 0.04 meV per atom. It stops after 300 steps, or fewer in a cell of over 20 atoms, and has then settled only if its energy moved by under 2 meV per atom in the last fifth of those steps."], "values": {"volume_in_a_learned_potential_at_its_own_relaxed_structure_in_Å³_per_atom": 18.72, "formation_energy_in_a_learned_potential_at_its_own_relaxed_structures_in_eV_per_atom": -0.283, "energy_above_competing_phases_in_a_learned_potential_at_its_own_relaxed_structures_in_meV_per_atom": -37}, "structure": {"cell": {"a": 3.535, "c": 8.911}, "sites": [["Sc", "2a", 0, 0, 0], ["Ag", "4e", 0, 0, 0.3331]], "relaxed_in": "r²SCAN", "starting_structure": "a calculated one from the Materials Project"}, "notes_on_the_results": {"notes": ["Learned potentials relaxed the crystal again, with its symmetry kept, so the structure and all values here come from their relaxations and not from DFT's. They give no moments and no gap. This is PET-MAD's structure.", "Relaxed ScAg₂: space group I4/mmm, 3 atoms in the primitive cell, 18.72 Å³ per atom, 7.71 g/cm³", "{\"group\": \"I4/mmm\", \"cell\": {\"a\": 3.557, \"c\": 8.876}, \"sites\": [[\"Sc\", \"2a\", 0, 0, 0], [\"Ag\", \"4e\", 0, 0, 0.3325]]}", "Neighbours: Sc has 10 Ag (8 at 2.92 and 2 at 2.95 Å) and 4 Sc at 3.56 Å. Ag has 5 Ag (4 at 2.91 and 1 at 2.97 Å) and 5 Sc (4 at 2.92 and 1 at 2.95 Å).", "PET-MAD | r²SCAN | I4/mmm | 18.72 | −0.283 | −37", "PET-OMATPES | r²SCAN | I4/mmm | 18.63 | −0.292 | −53", "PET-OMat | PBE | I4/mmm | 18.98 | −0.313 | −52", "MACE-MPA-0 | PBE | I4/mmm | 19.19 | −0.309 | −47", "Each potential's energies are on its own scale. It relaxed the elements too, and the listed phases that were likeliest to compete: 6 compounds of other formulas. In PET-MAD the energy above these competing phases is −37 meV per atom, which is the height above the mixture.", "In each potential, the lowest mixture is 56% Sc₂Ag₃ (from Alexandria, space group I4/mmm) and 44% ScAg₃ (from OQMD, space group Pmmn), by atoms.", "Relaxing the crystal took 11 steps in PET-MAD, 10 steps in PET-OMATPES (from PET-MAD's result), 4 steps in PET-OMat and 10 steps in MACE-MPA-0."]}, "run_times": {"this_calculation": ["The learned potentials MACE-MPA-0, PET-MAD, PET-OMat and PET-OMATPES, relaxation in each, 11 runs: from 15 s (3 atoms) to 32 s (11 atoms) on 4 vCPUs, summing to 4.2 min."]}}